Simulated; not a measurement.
{"property": "core-level binding energies and their shifts (XPS)", "surface": "fluorinated monoclinic HfO₂(001), with 7.6 bridging F per nm²", "species": "HfCl4 (hafnium tetrachloride), adsorbed whole. Its Hf is bonded to 1 F and 1 O of the surface; 2 of its Cl are each bonded to 1 Hf of the surface.", "structure_from": "r²SCAN+rVV10 in our DFT code relaxed it, after a search with a learned potential. It's the lowest structure found in which the adsorbate stays whole, and its reactions, which may lead lower, weren't searched for. In that functional it lies at -2.53 eV from the clean slab and the free adsorbate.", "series": ["Core levels after adsorption of compounds of Hf on fluorinated monoclinic HfO₂(001), with 7.6 bridging F per nm², changing the ligands", "Core levels after adsorption of the compounds MCl4 on fluorinated monoclinic HfO₂(001), with 7.6 bridging F per nm², changing the central atom M", "Core levels after adsorption of HfCl4 on monoclinic HfO₂(001), changing how the surface is ended"], "slab": "The slab was cut from the bulk crystal, with 4 trilayers, of which the lowest is held. Water was split on it, at places that were sought with the learned potential PET-MAD and ranked in r²SCAN+rVV10, and each OH was then replaced by F. Its back has the same ending, which is held too. Here its cell has 16 F, 56 O, 33 Hf and 4 Cl in all, on 1.06 nm², which makes 0.95 of the added species per nm². A form in which half of the F have changed places with O is lower by about 0.01 eV for each F. The clean face is metastable, as a rearranged form of a slab of 104 atoms lies about 0.2 eV lower in r²SCAN+rVV10.", "definition": "A binding energy is the energy that takes one electron out of that atom's core shell, with the other electrons relaxed and the nuclei held, as in the main line of an X-ray photoelectron spectrum (XPS). It counts from the clean face's vacuum level, with the substrate's own lines held where they are on the clean face, as spectra are aligned in practice. A measured spectrum counts from the sample's Fermi level, and so lies several eV lower, so it's the distances between the lines here, the substrate's included, that compare with one. A shift is this line less the other, so that a positive one is a higher binding energy. Its initial-state part is the change in the depth of the shell's Kohn–Sham level without a hole, and its final-state part is the rest, which is negative where the hole is better screened. Satellites, multiplets and vibrations are left out.", "method": "Plane-wave PAW DFT in VASP 6.6.1, in r²SCAN, HSE06 and PBEsol, all on that one structure, with a cutoff of 450 eV, real-space projectors, Gaussian smearing of 0.05 eV, the Γ point, and the Coulomb kernel cut off across the vacuum. The PAW files are F, O, Hf_sv_GW and Cl_GW. Each energy is the difference of two self-consistent total energies, with and without the hole (ΔSCF). The hole is spherical and has no spin, and the rest of the core is frozen. The runs have no spin. The electron leaves the slab. Our own classical correction turns the thin slab, with a hole in every cell, into a thick solid with one hole. It treats the hole as a charge in a layered dielectric (after Komsa and Pasquarello, Phys. Rev. Lett. 110, 095505, 2013), whose permittivity is the slab's own answer to a field in r²SCAN. With a hole the bands' fillings are held, with few or no empty bands, so VASP's warnings of too few bands and of their order are expected. The energy is minimised until a step gains under 3 meV, or for at most 16 steps (twice, if those still gain over 30), in PBEsol from the ground state's orbitals, and then in each other functional from the last one's. That aims at the state which grows out of the ground state, though where the hole pulls an empty level down, electrons can drift into it. Charges are Bader's, from critic2, and count the hole's own. They're only a rough guide to a shift, since a hole makes its atom's basin swell, and the border between two atoms of one element moves easily. So a species' gain of Bader electrons overstates what the hole draws from the slab, most of all where its atom is bonded to the surface. A bond here is a distance within about 0.4 Å of the sum of two covalent radii.", "scale": "The calculation gives only differences, so each functional is made to match one measured line of each element, which no shift depends on: Hf 4f7/2 at 14.2 eV from the Fermi level in hafnium (as given by the X-Ray Data Booklet), with HSE06 made to match r²SCAN on HfCl4 gas instead; Cl 2p3/2 at 207.39 eV in HCl gas (as given by Beach, 1985); O 1s at 539.9 eV in H2O gas (as given by Ozaki et al., 2016); F 1s at 694.31 eV in HF gas (as given by Beach, 1985). ", "known_errors": "Our lab check was on OH, water and small molecules on oxides, half of them on TiO₂. r²SCAN missed 14 measured shifts between two lines of one element in one sample by 0.30 eV on average, or 11% of their mean size (HSE06 by 0.31 eV and PBEsol by 0.29 eV), and by 1.1 at most, and had the right sign in 14 of the 14 of 0.2 eV or more. It missed 4 distances between lines of unlike elements by 0.34 eV on average, or 0.16% (HSE06 by 0.26 eV and PBEsol by 0.53 eV), and by 0.5 at most. That met our own marks. It had no case like this one, with such a species on this sort of substrate, so these values' errors may be larger. A transition metal's own line in a compound is less sure: r²SCAN missed 6 measured shifts of Ti, Cr, Fe and Co between gases by 0.45 eV on average, or 18% (HSE06 by 0.30 eV). The scale of Hf is set in a metallic crystal, and carries over to other materials less well. On such scales r²SCAN's binding energies of gases were off from measurements by -0.1 to +0.1 eV for Sn, -1.2 to -0.3 eV for Ti, -1.1 to -0.3 eV for Cr, +0.3 to +0.4 eV for Fe and +0.2 to +0.9 eV for Co (at most 0.3%), and no other element was tested. A distance between such a line and another element's has that error too, and shifts between like compounds should be surer. On the molecules by which we chose the PAW files, r²SCAN's shifts differed on average from those of all-electron PySCF, whose whole core relaxes, by 0.04 eV for Hf (2%; 3 molecules; 0.25 eV in the final-state part alone), 0.09 eV for Cl (3%; 7 molecules; 0.03 eV in the final-state part alone), 0.03 eV for O (2%; 8 molecules; 0.05 eV in the final-state part alone) and 0.03 eV for F (3%; 8 molecules; 0.01 eV in the final-state part alone). In tests on a few insulators and semiconductors, a line moved by 0.03 eV on average and 0.16 at most with the holes twice as far apart, at the same coverage (21 holes, in PBEsol); by 0.03 eV on average and 0.10 at most with a thicker slab (9 holes, in PBEsol); by 0.01 eV on average and 0.08 at most with a finer k-mesh (15 holes, in PBEsol); by 0.03 eV on average and 0.13 at most with a cutoff of 600 eV and exact projectors (9 holes, in r²SCAN). Between our thin slabs of one compound, the distance of the substrate's own lines from each other varies by up to about 0.4 eV (0.7 in SrTiO₃). No shift of a surface species from a free molecule was checked against measurements, and such a one also has the error of the face's vacuum level. The lines are for this coverage, and include the field of the species in the other cells. In three PBEsol tests outside metals, a quarter of the coverage moved a line by 0.14 to 0.37 eV, or 14 to 27% of the species' change to the vacuum level. A line also depends on its structure: bonds 0.02 Å shorter moved one molecule's Hf 4f by 0.22 eV.", "substrate": {"about": "Its own lines are of a hole on one atom near the clean slab's middle, which is only 5 Å under its outermost atoms, moved by their initial-state shifts to the mean of that element's atoms there.", "binding_energy_eV": {"Hf 4f7/2": {"r²SCAN": 22.56, "HSE06": 22.59, "PBEsol": 22.15}, "O 1s": {"r²SCAN": 536.44, "HSE06": 536.48, "PBEsol": 536.52}}, "standard_deviation_of_those_atoms'_levels_in_r²SCAN_eV": {"Hf": 0.04, "O": 0.17}, "electronic_permittivity_in_the_slab's_middle_in_r²SCAN": 4.3, "change_of_the_vacuum_level_from_the_clean_face's_in_r²SCAN_eV": 0.62}, "lines": [{"line": "Hf 4f7/2", "atom": "Hf1", "which_is": "Hf in HfCl4, bonded to 4 Cl, and to O and F of the surface", "atoms_like_it_with_itself": 1, "bond_lengths_ang": {"Cl": [2.3, 2.33, 2.48, 2.51], "surface O": [2.06], "surface F": [2.49]}, "height_over_the_clean_face's_outermost_heavy_atom_ang": 1.7, "binding_energy_eV": {"r²SCAN": 23.04, "HSE06": 23.08, "PBEsol": 22.6}, "shifts": [{"from": "the substrate's own line", "eV": {"r²SCAN": 0.48, "HSE06": 0.49, "PBEsol": 0.46}, "initial-state_part_in_r²SCAN_eV": 0.25, "final-state_part_in_r²SCAN_eV": 0.23}, {"from": "free HfCl4's Hf bonded to 4 Cl", "eV": {"r²SCAN": -1.23, "HSE06": -1.19, "PBEsol": -1.29}, "initial-state_part_in_r²SCAN_eV": -0.15, "final-state_part_in_r²SCAN_eV": -1.08}], "in_r²SCAN": {"bader_charge_without_and_with_the_hole_e": [2.45, 2.49], "species'_gain_of_bader_electrons_with_the_hole": 0.26, "correction_for_the_hole's_images_already_included_eV": 3.46}}, {"line": "Cl 2p3/2", "atom": "Cl2", "which_is": "Cl in HfCl4, bonded to Hf, and to Hf of the surface", "atoms_like_it_with_itself": 2, "bond_lengths_ang": {"Hf": [2.51], "surface Hf": [2.62]}, "height_over_the_clean_face's_outermost_heavy_atom_ang": 1.4, "binding_energy_eV": {"r²SCAN": 204.74, "HSE06": 204.8, "PBEsol": 204.73}, "shifts": [{"from": "free HfCl4's Cl bonded to Hf", "eV": {"r²SCAN": -1.39, "HSE06": -1.35, "PBEsol": -1.41}, "initial-state_part_in_r²SCAN_eV": -0.22, "final-state_part_in_r²SCAN_eV": -1.17}], "in_r²SCAN": {"bader_charge_without_and_with_the_hole_e": [-0.62, 0.07], "species'_gain_of_bader_electrons_with_the_hole": 0.18, "correction_for_the_hole's_images_already_included_eV": 3.34}}, {"line": "Cl 2p3/2", "atom": "Cl3", "which_is": "Cl in HfCl4, bonded to Hf", "atoms_like_it_with_itself": 2, "bond_lengths_ang": {"Hf": [2.33]}, "height_over_the_clean_face's_outermost_heavy_atom_ang": 3.1, "binding_energy_eV": {"r²SCAN": 204.25, "HSE06": 204.3, "PBEsol": 204.27}, "shifts": [{"from": "free HfCl4's Cl bonded to Hf", "eV": {"r²SCAN": -1.87, "HSE06": -1.85, "PBEsol": -1.87}, "initial-state_part_in_r²SCAN_eV": -0.89, "final-state_part_in_r²SCAN_eV": -0.98}], "in_r²SCAN": {"bader_charge_without_and_with_the_hole_e": [-0.59, 0.12], "species'_gain_of_bader_electrons_with_the_hole": 0.16, "range_of_the_like_atoms'_initial-state_shifts_from_this_one_eV": [0.0, 0.3], "correction_for_the_hole's_images_already_included_eV": 3.59}}, {"line": "Hf 4f7/2", "atom": "Hf4", "which_is": "surface Hf bonded to 4 O and 2 F, and to Cl of the species", "atoms_like_it_with_itself": 1, "bond_lengths_ang": {"O": [1.93, 2.06, 2.15, 2.26], "F": [2.09, 2.16], "species Cl": [2.66]}, "height_over_the_clean_face's_outermost_heavy_atom_ang": -1.0, "binding_energy_eV": {"r²SCAN": 22.61, "HSE06": 22.65, "PBEsol": 22.19}, "shifts": [{"from": "the substrate's own line", "eV": {"r²SCAN": 0.05, "HSE06": 0.06, "PBEsol": 0.05}, "initial-state_part_in_r²SCAN_eV": -0.16, "final-state_part_in_r²SCAN_eV": 0.21}], "in_r²SCAN": {"bader_charge_without_and_with_the_hole_e": [2.65, 2.8], "correction_for_the_hole's_images_already_included_eV": 3.04}}, {"line": "Hf 4f7/2", "atom": "Hf5", "which_is": "surface Hf bonded to 4 O and 2 F, and to Cl of the species", "atoms_like_it_with_itself": 1, "bond_lengths_ang": {"O": [1.99, 2.05, 2.09, 2.23], "F": [2.08, 2.17], "species Cl": [2.62]}, "height_over_the_clean_face's_outermost_heavy_atom_ang": -1.1, "binding_energy_eV": {"r²SCAN": 23.02, "HSE06": 23.07, "PBEsol": 22.57}, "shifts": [{"from": "the substrate's own line", "eV": {"r²SCAN": 0.46, "HSE06": 0.48, "PBEsol": 0.42}, "initial-state_part_in_r²SCAN_eV": 0.31, "final-state_part_in_r²SCAN_eV": 0.15}], "in_r²SCAN": {"bader_charge_without_and_with_the_hole_e": [2.65, 2.79], "correction_for_the_hole's_images_already_included_eV": 3.06}}, {"line": "O 1s", "atom": "O6", "which_is": "surface O bonded to 2 Hf, and to Hf of the species", "atoms_like_it_with_itself": 1, "bond_lengths_ang": {"Hf": [2.05, 2.05], "species Hf": [2.06]}, "height_over_the_clean_face's_outermost_heavy_atom_ang": -0.2, "binding_energy_eV": {"r²SCAN": 536.55, "HSE06": 536.61, "PBEsol": 536.6}, "shifts": [{"from": "the substrate's own line", "eV": {"r²SCAN": 0.11, "HSE06": 0.13, "PBEsol": 0.09}, "initial-state_part_in_r²SCAN_eV": -0.08, "final-state_part_in_r²SCAN_eV": 0.19}], "in_r²SCAN": {"bader_charge_without_and_with_the_hole_e": [-1.27, -0.78], "correction_for_the_hole's_images_already_included_eV": 3.16}}, {"line": "F 1s", "atom": "F7", "which_is": "surface F bonded to 2 Hf, and to Hf of the species", "atoms_like_it_with_itself": 1, "bond_lengths_ang": {"Hf": [2.17, 2.2], "species Hf": [2.49]}, "height_over_the_clean_face's_outermost_heavy_atom_ang": 0.1, "binding_energy_eV": {"r²SCAN": 691.23, "HSE06": 691.2, "PBEsol": 691.12}, "in_r²SCAN": {"bader_charge_without_and_with_the_hole_e": [-0.78, -0.05], "correction_for_the_hole's_images_already_included_eV": 3.18}}], "agreement_of_the_functionals": {"shifts_whose_sign_they_agree_on": 5, "shifts_whose_sign_they_disagree_on": 0, "other_shifts_within_0.1_eV_of_zero_in_one_or_more": 2, "their_mean_span": "0.05 eV, or 6% of the shifts' mean size"}, "clean_face's_top_atoms'_binding_energies_in_r²SCAN_eV": ["F bonded to 2 Hf, 0.0 Å deep: 690.91", "Hf bonded to 4 O and 2 F, 1.1 Å deep: 22.73", "O bonded to 2 Hf, 0.2 Å deep: 535.68", "Hf bonded to 5 O and 2 F, 1.4 Å deep: 22.87", "O bonded to 3 Hf, 1.7 Å deep: 536.38", "O bonded to 4 Hf, 2.5 Å deep: 536.84", "F bonded to 2 Hf, 0.6 Å deep: 691.46"], "structure": {"about": "In Å, with z along the outward normal. The atoms with lines are numbered, and the rest of the species and the slab's nearest atoms follow.", "cell_ang": [[10.179, 0.0, 0.0], [0.0, 10.368, 0.0], [0.0, 0.0, 24.0]], "atoms": ["Hf1 0.00 0.00 0.00", "Cl2 2.49 0.02 -0.33", "Cl3 -0.17 -1.90 1.33", "Hf4 -3.46 -0.36 -2.75", "Hf5 1.73 -0.38 -2.81", "O6 0.19 0.67 -1.94", "F7 0.56 -1.79 -1.64", "Cl -2.43 0.27 -0.37", "Cl 0.07 1.80 1.43", "O -4.87 0.71 -2.00", "O 2.94 1.05 -3.50", "Hf -0.46 2.14 -3.21", "O -2.14 1.03 -3.51", "F 3.31 -1.70 -2.50", "O 1.13 -1.88 -4.14", "F -4.45 -1.89 -1.73", "O -3.96 -1.88 -4.19", "F -1.79 -1.71 -2.46", "Hf -0.39 -3.09 -3.13", "O 0.63 0.65 -4.46", "O -4.46 0.65 -4.50", "F 0.69 3.24 -1.81", "O 0.47 -4.41 -1.96", "Hf -5.51 2.13 -3.15", "Hf 2.21 1.75 -5.42", "Hf -5.44 -3.10 -3.15", "Hf -2.90 1.73 -5.42", "Hf 0.00 -0.88 -5.83", "Hf -5.08 -0.88 -5.83", "F -1.75 3.58 -2.39"]}, "run_times": ["the ground state of a slab in VASP, in PBEsol and then r²SCAN and then HSE06, with its answer to a field (109 atoms): 1,562 s on 16 vCPUs (Intel Xeon).", "a core hole of a slab in VASP, in PBEsol and then r²SCAN and then HSE06, 7 runs (109 atoms): 1,232 to 2,474 s each on 16 vCPUs (AMD EPYC, Intel Xeon)."]}